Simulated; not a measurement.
{"material": "amorphous Ge₃₉Te₃₂Se₂₉", "family": "selector and phase-change alloys", "design": {"base": "Ge", "second": "Te", "second_percent": 32, "third": "Se", "third_percent": 29, "fourth": null, "fourth_percent": 0}, "nominal_atomic_percent": {"Ge": 39.0, "Se": 29.0, "Te": 32.0}, "method": "One cell of this glass, which learned potentials quenched from the melt and DFT then relaxed. One cell's values scatter about the glass's. The melts were cooled under a load, which was chosen to bring six trial glasses near their measured densities. So fast a quench leaves more disorder than a real glass has, and the composition may really crystallise or unmix. VASP then calculated the cells in r²SCAN+rVV10 at one k-point, without spin. A cell counts as relaxed if no force is over 0.15 eV/Å. A learned potential proposes how the ions follow a strain or a field, and directions in which it slides are pinned. That can leave one cell's modulus a fifth too high. The moduli are Voigt's averages, an upper bound. Neighbours are counted within 0.4 Å of the sum of their covalent radii but not across four-membered rings, and their means are over the atoms. The mean bond length averages each kind of bond's median. The formation energy is from the elements' crystals and molecules, whose runs had their own cutoff and k-meshes, with no correction. The electrons' responses are plain r²SCAN's. The spectrum is of independent electrons on a finer mesh, with the empty bands raised by HSE06's shift. Tauc's line is fitted where α is 100,000 to 400,000 per cm. The index is at 1550 nm, from that spectrum alone. The index leaves out the defects' absorption, below the Tauc gap or under 0.25 eV in r²SCAN. A nearly gapless cell's index can be a fifth from the others'.", "check_against_measurements": {"summary": "Against measurements on chalcogenide films and glasses, this method's mean error, and its root-mean-square error in a change, were: density 3% low and 4% (32 cases, and 1 with no value); Young's modulus 14% low and 20% (32 cases); index 7% high and 11% (18 cases); dielectric constant κ 4% high and 24% (8 cases, and 2 with no value); Tauc gap 22% low and 29% (27 cases). Over amorphous materials of all sorts, they were 1% high and 2% for 50 bond lengths, and 1% high and 13% for 53 coordination numbers. Between like materials the Tauc gap did no better than predicting no change. There were too few cases to judge dielectric constant κ. No formation energy or thermal conductivity was compared.", "properties": {"density": {"bar": "met", "least_change_taken_as_resolved": "10%"}, "Young's modulus": {"bar": "missed, with an error in a change of 20%, against a bar of 13% and 44% for predicting no change", "least_change_taken_as_resolved": "22%"}, "refractive index": {"bar": "missed, with an error in a change of 11%, against a bar of 3.5% and 22% for predicting no change", "least_change_taken_as_resolved": "13%"}, "mean bond length": {"bar": "missed, with an error in a change of 2.7% among films, against a bar of 2% and 22% for predicting no change", "least_change_taken_as_resolved": "4%"}, "mean coordination number": {"bar": "missed, with an error in a change of 13% (15% among films), against a bar of 10% and 69% for predicting no change", "least_change_taken_as_resolved": "17%"}}, "failed": {"Tauc gap, between like materials": "an error in a change of 29%, against a bar of 9% and 24% for predicting no change"}}, "atoms_in_the_cell": {"Ge": 39, "Se": 29, "Te": 32}, "density_g_per_cm3": 4.972, "youngs_modulus_gpa": 23.753, "mean_coordination": 2.76, "mean_bond_length_angstrom": 2.533, "formation_energy_ev_per_atom": -0.071, "bulk_modulus_gpa": 17.905, "shear_modulus_gpa": 9.286, "failures": [], "structure_from_the_learned_potential": {"cubic_cell_side_angstrom": 14.438, "positions_angstrom": {"Ge": [[6.752, 14.296, 11.33], [3.756, 8.546, 5.933], [10.222, 4.939, 12.57], [13.246, 13.302, 7.488], [3.79, 14.11, 4.609], [2.2, 5.904, 8.646], [9.173, 7.973, 10.473], [2.878, 7.088, 11.873], [2.141, 11.021, 11.477], [9.757, 7.063, 2.616], [0.719, 13.765, 10.556], [3.833, 1.55, 10.381], [10.975, 4.351, 9.025], [2.821, 10.702, 2.637], [3.851, 2.015, 1.672], [0.883, 6.537, 4.481], [9.425, 1.202, 1.186], [7.032, 7.001, 5.462], [5.328, 10.351, 3.241], [11.667, 11.139, 13.296], [6.449, 10.989, 6.533], [7.414, 3.492, 7.046], [9.151, 4.7, 0.36], [4.348, 9.55, 14.041], [11.247, 13.758, 4.044], [11.533, 8.151, 11.149], [9.385, 4.63, 4.341], [14.156, 3.909, 2.279], [11.074, 8.699, 0.902], [14.327, 5.056, 9.885], [0.157, 13.379, 4.324], [9.166, 14.375, 13.517], [7.21, 14.122, 8.736], [13.541, 11.183, 4.807], [7.941, 10.717, 9.62], [5.122, 3.441, 8.053], [2.17, 4.605, 0.162], [12.884, 4.353, 5.562], [9.723, 12.137, 6.919]], "Se": [[9.653, 10.195, 14.102], [3.764, 2.089, 4.012], [0.598, 3.77, 4.629], [0.826, 6.02, 1.494], [13.137, 0.32, 3.073], [3.299, 4.517, 6.992], [0.865, 12.68, 12.691], [4.021, 7.005, 9.813], [11.172, 4.615, 1.639], [7.516, 9.318, 11.469], [12.869, 13.811, 9.767], [4.443, 10.791, 12.018], [4.611, 7.246, 13.475], [11.191, 14.26, 6.487], [5.837, 11.495, 8.918], [12.223, 10.409, 11.043], [7.568, 13.318, 6.214], [6.203, 9.941, 0.935], [11.074, 2.973, 4.93], [8.306, 1.593, 12.06], [7.799, 2.944, 1.234], [9.158, 0.123, 3.311], [5.668, 7.896, 7.206], [2.187, 9.9, 0.46], [7.4, 3.023, 4.706], [13.321, 10.944, 7.156], [1.739, 5.006, 12.294], [8.077, 6.721, 0.808], [4.419, 14.431, 12.014]], "Te": [[5.904, 13.321, 3.152], [5.133, 14.383, 0.696], [0.885, 8.736, 11.679], [1.28, 1.858, 10.682], [8.413, 5.536, 10.792], [13.298, 10.128, 0.574], [7.449, 12.503, 13.138], [2.065, 13.299, 2.581], [4.525, 0.858, 7.921], [12.561, 6.829, 4.999], [13.37, 3.36, 7.944], [5.197, 3.703, 10.634], [4.681, 4.271, 0.644], [8.371, 8.807, 4.176], [1.462, 7.859, 7.013], [0.648, 9.445, 3.655], [11.698, 13.772, 13.119], [9.544, 12.76, 9.675], [8.851, 2.011, 8.505], [11.841, 3.31, 11.376], [9.208, 9.03, 8.085], [5.718, 5.288, 4.048], [3.716, 11.163, 5.973], [12.497, 6.955, 9.026], [0.905, 0.062, 6.529], [3.977, 7.607, 3.501], [1.344, 2.144, 0.72], [11.967, 6.847, 13.385], [8.825, 5.731, 6.918], [11.148, 11.19, 3.796], [2.169, 12.175, 9.134], [11.712, 2.279, 0.621]]}}, "structure_relaxed_by_dft": {"cubic_cell_side_angstrom": 14.541, "positions_angstrom": {"Ge": [[6.847, 14.368, 11.335], [3.85, 8.57, 6.002], [10.239, 4.922, 12.617], [13.358, 13.422, 7.577], [3.824, 14.233, 4.579], [2.098, 5.944, 8.72], [9.228, 8.042, 10.544], [2.848, 7.123, 11.958], [2.204, 11.052, 11.568], [9.842, 7.032, 2.537], [0.753, 13.774, 10.587], [3.868, 1.512, 10.396], [10.82, 4.288, 9.046], [2.907, 10.787, 2.71], [3.835, 2.047, 1.63], [0.881, 6.671, 4.576], [9.549, 1.206, 1.262], [7.113, 7.005, 5.474], [5.456, 10.363, 3.249], [11.653, 11.246, 13.442], [6.647, 10.982, 6.607], [7.506, 3.606, 7.17], [9.257, 4.706, 0.358], [4.362, 9.595, 14.15], [11.331, 13.877, 4.138], [11.579, 8.212, 11.225], [9.311, 4.495, 4.242], [14.261, 4.085, 2.33], [11.133, 8.735, 0.895], [14.267, 5.146, 9.974], [0.173, 13.483, 4.401], [9.181, 14.504, 13.693], [7.282, 14.155, 8.699], [13.682, 11.274, 4.884], [8.091, 10.86, 9.731], [5.166, 3.569, 8.144], [2.174, 4.691, 0.128], [12.917, 4.407, 5.541], [9.892, 12.136, 6.974]], "Se": [[9.675, 10.278, 14.319], [3.736, 2.083, 3.982], [0.585, 3.877, 4.707], [0.934, 6.148, 1.505], [13.221, 0.372, 3.203], [3.27, 4.538, 7.096], [0.927, 12.743, 12.743], [3.934, 7.059, 9.869], [11.317, 4.731, 1.599], [7.644, 9.457, 11.575], [12.986, 13.853, 9.879], [4.5, 10.789, 12.096], [4.552, 7.265, 13.601], [11.263, 14.332, 6.59], [6.015, 11.714, 8.978], [12.192, 10.498, 11.193], [7.798, 13.203, 6.047], [6.246, 9.925, 0.92], [11.159, 2.975, 4.884], [8.334, 1.605, 12.238], [7.958, 2.991, 1.42], [9.236, 0.101, 3.383], [5.761, 7.858, 7.262], [2.246, 10.069, 0.494], [7.376, 2.937, 4.876], [13.478, 11.059, 7.242], [1.628, 5.079, 12.37], [8.138, 6.739, 0.765], [4.484, 14.525, 12.04]], "Te": [[5.929, 13.362, 3.092], [5.12, 14.499, 0.681], [0.896, 8.817, 11.876], [1.282, 1.761, 10.503], [8.381, 5.633, 10.928], [13.319, 10.202, 0.576], [7.455, 12.648, 13.315], [2.024, 13.356, 2.594], [4.593, 0.967, 7.907], [12.662, 6.886, 4.905], [13.3, 3.459, 7.977], [5.184, 3.689, 10.753], [4.692, 4.298, 0.568], [8.428, 8.809, 4.119], [1.501, 7.978, 7.074], [0.656, 9.539, 3.672], [11.733, 13.894, 13.313], [9.653, 12.927, 9.728], [9.01, 2.104, 8.568], [11.826, 3.309, 11.359], [9.262, 9.118, 8.139], [5.746, 5.273, 4.116], [3.93, 11.2, 6.017], [12.603, 7.131, 9.075], [0.928, 0.083, 6.624], [4.069, 7.612, 3.556], [1.282, 2.26, 0.749], [11.985, 6.855, 13.445], [9.007, 5.773, 6.825], [11.255, 11.304, 3.908], [2.226, 12.166, 9.199], [11.826, 2.294, 0.586]]}}, "run_times": ["melt and quench on a learned NEP in LAMMPS, and an anneal on PET-MAD-S 1.6, 6 runs (100 atoms): 709 to 1,390 s each on 4 vCPUs (AMD EPYC, Intel Xeon).", "r²SCAN+rVV10 relaxation in VASP, 6 runs (100 atoms): 671 to 1,076 s each on 16 vCPUs (AMD EPYC, Intel Xeon).", "r²SCAN response to a field in VASP, 4 runs (100 atoms): 1,678 to 4,236 s each on 16 vCPUs (AMD EPYC, Intel Xeon).", "r²SCAN+rVV10 force constants in VASP, 4 runs (100 atoms): 506 to 691 s each on 16 vCPUs (AMD EPYC, Intel Xeon).", "r²SCAN+rVV10 elastic constants in VASP, 6 runs (100 atoms): 751 to 1,222 s each on 16 vCPUs (AMD EPYC, Intel Xeon).", "HSE06 levels in VASP, 4 runs (100 atoms): 182 to 272 s each on 16 vCPUs (AMD EPYC, Intel Xeon).", "r²SCAN optical spectrum in VASP, 4 runs (100 atoms): 450 to 1,042 s each on 16 vCPUs (AMD EPYC)."]}